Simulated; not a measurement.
{"material": "amorphous Sn₇₀Si₁₆Zn₁₄ oxide", "family": "amorphous oxide semiconductors", "design": {"base": "Sn", "second": "Zn", "second_percent": 14, "third": "Si", "third_percent": 16, "fourth": null, "fourth_percent": 0}, "nominal_atomic_percent": {"O": 65.03, "Si": 5.59, "Sn": 24.48, "Zn": 4.9}, "method": "One cell of this glass, which learned potentials quenched from the melt and DFT then relaxed. One cell's values scatter about the glass's. Springs kept the hot anions from pairing. So fast a quench leaves more disorder than a real glass has, and the composition may really crystallise or unmix. VASP then calculated the cells in r²SCAN+rVV10 at one k-point, without spin. A cell counts as relaxed if no force is over 0.15 eV/Å. A learned potential proposes how the ions follow a strain or a field, and directions in which it slides are pinned. That can leave one cell's modulus a fifth too high. The moduli are Voigt's averages, an upper bound. Neighbours are counted within 1.32 times the cation's usual distance to its three nearest anions, and their means are over the cations. The mean bond length averages each kind of bond's median. The formation energy is from the elements' crystals and molecules, whose runs had their own cutoff and k-meshes, with no correction. The electrons' responses are plain r²SCAN's. ε∞ is from our DFT code, by perturbation theory on a 3×3×3 mesh, with the cells as VASP had relaxed them. The ions' part of κ is VASP's, with Born charges from a finite field at one k-point. The spectrum is VASP's, of independent electrons on a 3×3×3 mesh, with the empty bands raised by HSE06's shift. Tauc's line is fitted where α is 30,000 to 200,000 per cm, and no gap is given where it ends well below the cells' lowest transitions. The index is at 633 nm, from our DFT code's ε∞, with that spectrum's dispersion.", "check_against_measurements": {"summary": "Against measurements on dense films and bulk glasses of oxides and oxynitrides, this method's mean error, and its root-mean-square error in a change, were: density 1% low and 5% (45 cases); Young's modulus 18% low and 21% (29 cases); index 1% high and 3% (34 cases); dielectric constant κ 3% low and 37% (76 cases); Tauc gap 13% low and 23% (31 cases, and 1 with no value). Over amorphous materials of all sorts, they were 1% high and 2% for 50 bond lengths, and 1% high and 13% for 53 coordination numbers. No formation energy or thermal conductivity was compared. Those cases had ε∞ from VASP's finite field at one k-point, so the index and κ with our DFT code's ε∞ haven't been compared with measurements.", "properties": {"density": {"bar": "met", "least_change_taken_as_resolved": "12%"}, "Young's modulus": {"bar": "missed, with an error in a change of 21% (23% among films), against a bar of 11% and 64% for predicting no change", "least_change_taken_as_resolved": "26%"}, "refractive index": {"bar": "missed, with an error in a change of 4.1% among films, against a bar of 3.5% and 19% for predicting no change", "least_change_taken_as_resolved": "7%"}, "dielectric constant κ": {"bar": "missed, with an error in a change of 37% (45% among films), against a bar of 15% and 90% for predicting no change", "least_change_taken_as_resolved": "57%"}, "mean bond length": {"bar": "missed, with an error in a change of 2.7% among films, against a bar of 2% and 22% for predicting no change", "least_change_taken_as_resolved": "4%"}, "mean coordination number": {"bar": "missed, with an error in a change of 13% (15% among films), against a bar of 10% and 69% for predicting no change", "least_change_taken_as_resolved": "17%"}}}, "atoms_in_the_cell": {"O": 65, "Si": 6, "Sn": 24, "Zn": 5}, "density_g_per_cm3": 5.661, "youngs_modulus_gpa": 120.212, "mean_coordination": 5.2, "mean_bond_length_angstrom": 1.989, "formation_energy_ev_per_atom": -1.935, "static_dielectric_constant": 11.578, "refractive_index": 1.984, "tauc_gap_ev": 2.873, "bulk_modulus_gpa": 105.571, "shear_modulus_gpa": 45.875, "electronic_dielectric_constant": 3.78, "hse06_gap_between_levels_at_gamma_ev": 2.188, "failures": [], "structure_from_the_learned_potential": {"cubic_cell_side_angstrom": 10.884, "positions_angstrom": {"O": [[8.593, 3.497, 0.791], [10.167, 1.231, 6.885], [3.022, 7.391, 7.288], [1.71, 0.275, 8.452], [0.874, 4.568, 1.076], [1.401, 6.759, 2.203], [10.041, 5.353, 2.903], [6.178, 1.253, 4.573], [8.127, 6.708, 9.539], [7.641, 0.181, 8.176], [6.086, 3.577, 1.966], [6.732, 3.165, 9.883], [4.017, 8.711, 4.504], [2.239, 5.604, 9.63], [0.427, 0.061, 1.451], [1.458, 4.005, 4.52], [2.189, 2.25, 6.749], [9.31, 3.847, 4.897], [8.593, 9.342, 9.96], [1.869, 9.364, 2.791], [3.673, 9.72, 7.826], [1.397, 2.837, 9.995], [8.1, 0.566, 0.948], [3.469, 0.566, 5.269], [3.619, 2.721, 1.029], [5.743, 6.965, 6.062], [10.136, 1.41, 9.98], [10.009, 6.735, 0.714], [4.456, 5.414, 0.542], [10.695, 3.663, 7.661], [5.129, 6.637, 8.93], [0.54, 9.418, 10.291], [0.397, 7.217, 8.237], [7.018, 5.784, 0.864], [4.097, 3.798, 9.046], [4.835, 4.633, 6.772], [0.351, 6.291, 5.258], [2.871, 8.386, 10.079], [8.907, 9.136, 1.684], [5.16, 1.451, 7.568], [7.871, 7.191, 3.481], [5.1, 5.974, 2.928], [2.984, 6.184, 4.68], [6.822, 4.671, 4.606], [3.8, 8.215, 1.513], [9.987, 4.556, 9.88], [6.84, 8.618, 8.009], [7.344, 2.591, 6.805], [6.315, 8.405, 0.292], [4.223, 0.732, 2.646], [10.477, 2.303, 2.174], [2.023, 4.981, 6.89], [10.599, 0.479, 4.058], [3.065, 0.182, 0.281], [8.651, 6.543, 6.363], [9.372, 9.217, 7.419], [8.28, 10.576, 5.212], [4.277, 3.538, 4.321], [7.261, 4.793, 8.131], [9.969, 8.701, 4.759], [0.914, 9.264, 6.56], [1.868, 1.678, 3.135], [5.54, 0.93, 0.484], [5.713, 9.971, 5.926], [6.472, 9.735, 3.013]], "Si": [[8.112, 9.557, 8.391], [0.119, 5.937, 1.714], [1.66, 5.378, 5.39], [5.686, 5.161, 1.655], [4.006, 1.158, 1.12], [0.46, 1.017, 2.77]], "Sn": [[10.563, 3.084, 0.268], [10.255, 10.491, 5.802], [3.534, 5.565, 8.06], [10.404, 7.633, 6.495], [2.033, 9.482, 0.818], [0.572, 1.942, 8.279], [7.025, 6.695, 7.713], [4.577, 7.444, 10.715], [2.87, 4.05, 10.713], [8.226, 7.626, 0.475], [9.806, 10.56, 0.163], [5.839, 3.297, 8.017], [2.719, 2.399, 4.743], [4.978, 5.392, 4.872], [3.342, 0.708, 7.309], [4.958, 10.558, 4.095], [1.712, 8.881, 8.46], [2.831, 7.688, 3.209], [8.608, 5.635, 4.44], [4.499, 8.487, 6.495], [7.057, 2.223, 0.71], [8.048, 4.761, 10.082], [6.892, 0.689, 6.392], [8.276, 9.12, 3.695]], "Zn": [[0.438, 5.284, 8.639], [10.659, 3.616, 3.584], [6.165, 2.967, 3.917], [6.534, 10.157, 1.108], [9.198, 3.09, 6.637]]}}, "structure_relaxed_by_dft": {"cubic_cell_side_angstrom": 10.875, "positions_angstrom": {"O": [[8.579, 3.486, 0.799], [10.144, 1.221, 6.896], [3.027, 7.386, 7.288], [1.701, 0.272, 8.447], [0.879, 4.563, 1.069], [1.419, 6.754, 2.183], [10.031, 5.358, 2.891], [6.18, 1.24, 4.562], [8.126, 6.701, 9.526], [7.629, 0.187, 8.174], [6.079, 3.578, 1.965], [6.725, 3.151, 9.872], [4.002, 8.703, 4.516], [2.233, 5.608, 9.626], [0.412, 0.048, 1.464], [1.459, 4.002, 4.504], [2.179, 2.249, 6.733], [9.314, 3.846, 4.899], [8.592, 9.329, 9.946], [1.865, 9.35, 2.802], [3.668, 9.715, 7.82], [1.397, 2.826, 9.986], [8.082, 0.558, 0.95], [3.467, 0.563, 5.261], [3.61, 2.731, 1.036], [5.746, 6.957, 6.06], [10.116, 1.407, 9.977], [10.004, 6.739, 0.699], [4.446, 5.415, 0.546], [10.698, 3.669, 7.639], [5.132, 6.625, 8.925], [0.529, 9.406, 10.285], [0.395, 7.215, 8.233], [7.01, 5.787, 0.863], [4.085, 3.786, 9.044], [4.84, 4.632, 6.771], [0.354, 6.291, 5.254], [2.878, 8.393, 10.072], [8.911, 9.121, 1.686], [5.144, 1.449, 7.555], [7.855, 7.187, 3.502], [5.089, 5.979, 2.931], [2.986, 6.176, 4.677], [6.825, 4.671, 4.587], [3.818, 8.212, 1.521], [9.969, 4.543, 9.873], [6.825, 8.607, 8.006], [7.329, 2.592, 6.798], [6.309, 8.403, 0.267], [4.242, 0.727, 2.638], [10.472, 2.302, 2.173], [2.036, 4.969, 6.88], [10.621, 0.509, 4.085], [3.036, 0.19, 0.291], [8.649, 6.541, 6.362], [9.356, 9.206, 7.407], [8.28, 10.57, 5.202], [4.284, 3.529, 4.329], [7.256, 4.782, 8.13], [9.971, 8.696, 4.746], [0.92, 9.26, 6.553], [1.887, 1.674, 3.111], [5.519, 0.932, 0.46], [5.721, 9.954, 5.921], [6.461, 9.71, 3.007]], "Si": [[8.097, 9.551, 8.382], [0.123, 5.939, 1.701], [1.663, 5.371, 5.383], [5.679, 5.162, 1.659], [3.994, 1.164, 1.12], [0.467, 1.02, 2.772]], "Sn": [[10.55, 3.079, 0.267], [10.247, 10.482, 5.802], [3.531, 5.56, 8.057], [10.4, 7.63, 6.489], [2.019, 9.473, 0.826], [0.569, 1.945, 8.268], [7.023, 6.682, 7.707], [4.573, 7.436, 10.705], [2.854, 4.052, 10.708], [8.22, 7.628, 0.458], [9.792, 10.553, 0.164], [5.827, 3.292, 8.014], [2.72, 2.398, 4.729], [4.981, 5.386, 4.871], [3.329, 0.708, 7.302], [4.955, 10.537, 4.094], [1.707, 8.875, 8.457], [2.845, 7.675, 3.204], [8.61, 5.629, 4.442], [4.507, 8.48, 6.5], [7.041, 2.217, 0.71], [8.035, 4.756, 10.082], [6.888, 0.69, 6.384], [8.271, 9.111, 3.684]], "Zn": [[0.432, 5.282, 8.628], [10.652, 3.619, 3.574], [6.178, 2.957, 3.917], [6.496, 10.15, 1.101], [9.184, 3.094, 6.643]]}}, "run_times": ["r²SCAN response to a field in our DFT code, 4 runs (100 to 103 atoms): 28 to 39 s each on one H100."]}